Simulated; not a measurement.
{"formula": "Y2CS", "space_group": "P6_3/mmc", "property": "band gap", "method": {"name": "HSE06, without phonons or spin–orbit coupling, but for the values that name the coupling", "program": "dft", "known_error": "In our tests on 27 semiconductors to which it gave under 1 eV, HSE06 missed the measured gap by 0.2 eV on average."}, "structure": {"cell": {"a": 3.711, "c": 12.898}, "sites": [["Y", "4f", "1/3", "2/3", 0.6039], ["C", "2a", 0, 0, 0], ["S", "2c", "1/3", "2/3", 0.25]], "relaxed_in": "r²SCAN", "starting_structure": "a calculated one from the Open Quantum Materials Database"}, "values": {"band_gap_eV": 0.67, "gap_type": "indirect", "valence_top_at": "Γ", "conduction_bottom_at": "M", "least_direct_gap_eV": 0.98, "least_direct_gap_at": "M", "band_gap_with_spin_orbit_eV": 0.65}, "ground_state": {"method": "r²SCAN", "program": "dft", "energy_above_hull_meV_per_atom": 28, "band_gap_eV": 0.33, "magnetic_order": "none"}, "notes_on_the_results": {"notes": ["The gap with spin–orbit coupling is HSE06's, less the 0.02 eV that the coupling takes from the gap in r²SCAN on this structure.", "The remaining notes are on the crystal's structure and ground state.", "The crystal lies 28 meV per atom above another structure of this formula, one from Alexandria in space group R-3m."]}, "run_times": {"this_property": ["HSE06 single point with band energies (8 atoms, 192 k-points, bands at 3 k-points): 24 s on 16 vCPUs (AMD EPYC).", "r²SCAN+SOC single point with band energies (8 atoms, 192 k-points, with a search for the band edges over many further k-points): 5 s on 16 vCPUs (AMD EPYC).", "Together these used 7.7 vCPU-minutes.", "Of these, the runs added for a study of the band edges with spin–orbit coupling (methods run: r²SCAN+SOC) used 80 vCPU-seconds.", "A calculation may also rest on runs that weren't added for it."]}}